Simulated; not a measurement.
{"material": "ZrVSi on AlN(0001)", "family": "contacts to nitride semiconductors", "design": {"semiconductor": "AlN", "face": "(0001)", "contact": "ZrVSi"}, "name": "ZrVSi on AlN(0001)", "semiconductor": "AlN", "semiconductor_face": "(0001)", "contact": "ZrVSi", "contact_structure": "relaxed from COD 9008332", "contact_space_group": "P4/nmm", "spin": "none, so any magnetic order is left out", "terminating_element": null, "segregated_element": null, "method": "Periodic cells of alternating semiconductor and contact, each with two interfaces and its own orientation of the contact, which takes the strain. The learned potential PET-MAD chose each cell's endings and arrangement. Our DFT code then relaxed all but the semiconductor's middle in r²SCAN (PAW, 480 eV). A barrier joins r²SCAN's Fermi level to the bulk's HSE06 band edges through the electrostatic potential in that middle, with spin–orbit coupling in the valence edge. It is the named face's, and the interface energy is the mean of that face's and the opposite one's. The interface energy is against the bulk semiconductor and the strained contact, whose strain energy is the learned potential's, at the chemical potentials given, which are in the middle of any range that is left free, and against the pure element for any added atoms. That with no reservoir has each cell at the potentials that favour it least, of those that the two crystals allow. A relaxation has settled once its forces are under 0.12 eV/Å and the next step promises under 0.03 eV, or once they are under 0.35 eV/Å and two steps have gained under 0.03 eV.", "check_against_measurements": {"summary": "This method failed its comparison with measurements on such contacts. Against published electron barriers of 13 contacts on GaN and AlN, it was 1.16 eV off (root mean square), though studies of n-type and p-type layers differ by more than that among themselves. Within one study, the difference between two contacts was 1.00 eV off, which is worse than the 0.42 eV of predicting none. AlGaN₂, BN, most compounds and interface energies are unchecked. That comparison came before the search was made to favour stoichiometric faces, and a rerun of most of its cases was still worse than predicting none. The calculated gaps of GaN and AlN are 3.15 and 5.61 eV, against a measured 3.43 (Liu et al., MRS Proceedings) and 6.02 (Physical Review B 82, 075208, 2010). So these values are this method's, and aren't known to be a real contact's.", "properties": {}}, "notes": ["with one cell, the barrier is that of the arrangement found, and another search could give a different one", "on this polar face the barrier is rough, as the potential's slope in the semiconductor's middle is followed in a straight line to the face", "every interface is clean and at 0 K; the search lets the outer 3 to 4 Å of each crystal mix, which for a reactive metal can take up most or all of the contact, as that may be only 11 Å thick", "the search is short and can miss the lowest arrangement, and the barriers have no image lowering or band bending", "the k-mesh is shifted to leave out the zone's centre, so states at a band's very edge aren't sampled; a negative barrier means that the Fermi level lies in the band, and its size is rough", "VASP supplied the band edges' small steps from the k-mesh to the true extrema, and the spin–orbit shift", "in choosing the cells, any more or less N than a stoichiometric face has was priced at whichever end of the semiconductor's range of chemical potentials favours it least", "the search could add or remove outer atoms, so the element that meets the contact needn't be the one that usually ends this face"], "electron_barrier_eV": 2.48, "hole_barrier_eV": 3.13, "hse06_band_gap_eV": 5.61, "interface_energy_J_per_m2": 1.91, "interface_energy_with_no_reservoir_J_per_m2": 2.38, "values_are": "means over the cells", "cells_without_a_result": 0, "barrier_standard_error_eV": 0.27, "barrier_standard_error_is": "from the 0.27 eV by which such a contact's cells usually scatter", "chemical_potentials_against_the_elements_eV": {"Al": -1.63, "N": -1.63, "Zr": -0.81, "V": -0.81, "Si": -0.81}, "cells": [{"contact_face": "(001)", "contact_strains_percent": [3.4, -0.5], "area_angstrom2": 41.8, "formula": "Al45N45Si15V12Zr15", "electron_barrier_eV": 2.48, "hole_barrier_eV": 3.13, "interface_energy_J_per_m2": 1.91, "rough_electron_barrier_at_the_opposite_face_eV": 2.62, "k_mesh": [6, 4, 1], "largest_force_eV_per_angstrom": 0.079, "relaxation_settled": true, "thickest_mixed_layer_angstrom": 0.0, "contact_atoms": 42, "contact_atoms_over_3.6_angstrom_from_the_semiconductors": 30, "structure_from_the_learned_potential": {"lattice_angstrom": [[0.0, 5.38, 0.0], [-7.765, -2.69, 0.0], [3.634, 1.994, 39.896]], "species": ["V", "V", "V", "V", "V", "V", "Si", "Si", "Si", "Zr", "Zr", "Zr", "N", "N", "N", "N", "N", "Al", "Al", "Al", "Al", "Al", "N", "N", "N", "N", "N", "Al", "Al", "Al", "Al", "Al", "N", "N", "N", "N", "N", "Al", "Al", "Al", "Al", "Al", "N", "N", "N", "N", "N", "Al", "Al", "Al", "Al", "Al", "N", "N", "N", "N", "N", "Al", "Al", "Al", "Al", "Al", "N", "N", "N", "N", "N", "Al", "Al", "Al", "Al", "Al", "N", "N", "N", "N", "N", "Al", "Al", "Al", "Al", "Al", "N", "N", "N", "N", "N", "Al", "Al", "Al", "Al", "Al", "N", "N", "N", "N", "N", "Al", "Al", "Al", "Al", "Al", "Si", "Si", "Si", "Zr", "Zr", "Zr", "Zr", "Zr", "Zr", "Si", "Si", "Si", "V", "V", "V", "V", "V", "V", "Si", "Si", "Si", "Zr", "Zr", "Zr", "Zr", "Zr", "Zr", "Si", "Si", "Si"], "cartesian_positions_angstrom": [[-3.884, -0.211, -14.893], [-3.886, 2.479, -14.893], [-1.305, 2.454, -14.885], [-6.467, -0.235, -14.884], [-6.468, 2.426, -14.887], [-1.303, -0.264, -14.886], [-7.765, -1.606, -13.239], [-2.61, 3.814, -13.185], [-5.153, 1.124, -13.186], [-5.23, -1.612, -12.209], [-2.538, 1.079, -12.211], [-7.765, 0.996, -12.118], [-1.533, 2.635, -10.382], [-6.233, -0.055, -10.381], [-7.764, 2.522, -10.331], [-3.112, 0.118, -10.25], [-4.654, 2.808, -10.25], [-7.766, -1.018, -9.747], [-1.603, 4.452, -9.691], [-6.162, 1.761, -9.69], [-4.643, -0.792, -9.586], [-3.122, 1.898, -9.586], [-0.0, 1.765, -7.83], [-1.568, 4.468, -7.799], [-6.197, 1.778, -7.798], [-4.659, -0.872, -7.738], [-3.106, 1.818, -7.738], [-0.0, 5.363, -7.197], [-1.532, 2.684, -7.167], [-6.234, -0.006, -7.167], [-3.095, 0.01, -7.149], [-4.67, 2.7, -7.149], [-6.221, -0.002, -5.282], [-3.101, 0.001, -5.27], [-4.664, 2.69, -5.27], [-0.0, -0.004, -5.299], [-1.544, 2.688, -5.282], [-0.0, 1.786, -4.673], [-4.662, -0.894, -4.673], [-6.217, 1.791, -4.674], [-1.549, 4.481, -4.674], [-3.104, 1.796, -4.673], [0.0, 1.793, -2.781], [-4.659, -0.897, -2.781], [-6.212, 1.793, -2.781], [-1.553, 4.483, -2.781], [-3.106, 1.793, -2.781], [-6.212, 0.0, -2.193], [-3.106, 0.0, -2.193], [-4.659, 2.69, -2.193], [0.0, 0.0, -2.193], [-1.553, 2.69, -2.193], [-6.212, 0.0, -0.294], [-3.106, 0.0, -0.294], [-4.659, 2.69, -0.294], [0.0, 0.0, -0.294], [-1.553, 2.69, -0.294], [0.0, 1.793, 0.294], [-4.659, -0.897, 0.294], [-6.212, 1.793, 0.294], [-1.553, 4.483, 0.294], [-3.106, 1.793, 0.294], [0.0, 1.793, 2.193], [-4.659, -0.897, 2.193], [-6.212, 1.793, 2.193], [-1.553, 4.483, 2.193], [-3.106, 1.793, 2.193], [-6.212, 0.0, 2.781], [-3.106, 0.0, 2.781], [-4.659, 2.69, 2.781], [0.0, 0.0, 2.781], [-1.553, 2.69, 2.781], [-6.209, 0.004, 4.689], [-3.11, -0.002, 4.691], [-4.662, 2.694, 4.689], [0.004, -0.002, 4.691], [-1.553, 2.687, 4.686], [0.006, 1.795, 5.255], [-4.665, -0.897, 5.273], [-6.206, 1.793, 5.273], [-1.553, 4.482, 5.254], [-3.112, 1.795, 5.256], [-7.755, -0.894, 7.163], [-1.552, 4.479, 7.163], [-3.115, 1.796, 7.163], [-6.197, 1.795, 7.202], [-4.673, -0.895, 7.201], [-1.553, 2.676, 7.709], [-3.105, 0.005, 7.721], [-7.765, -2.684, 7.721], [-6.226, 0.006, 7.77], [-4.644, 2.696, 7.771], [-1.554, 2.647, 9.613], [-3.096, -0.002, 9.631], [-0.012, -0.0, 9.631], [-6.246, 0.025, 9.746], [-4.625, 2.714, 9.746], [-1.554, 4.443, 10.182], [-6.212, 1.842, 10.287], [-4.661, -0.849, 10.29], [-3.074, 1.763, 10.322], [-0.035, 1.764, 10.323], [-1.55, 3.19, 12.523], [-6.747, -2.329, 12.566], [-4.115, 0.363, 12.566], [-6.715, 0.375, 13.168], [-4.144, 3.067, 13.172], [-1.548, 0.449, 13.255], [-1.545, 3.101, 15.302], [-4.133, 0.406, 15.31], [-6.72, -2.284, 15.31], [-6.724, 0.404, 16.036], [-4.131, 3.094, 16.038], [-1.545, 0.41, 16.054], [-0.251, 4.44, 17.826], [-5.429, -0.941, 17.823], [-2.843, 1.754, 17.829], [-0.251, 1.755, 17.828], [-5.43, 1.748, 17.823], [-2.843, -0.941, 17.826], [-1.545, 3.097, 19.59], [-6.722, -2.284, 19.588], [-4.134, 0.403, 19.589], [-6.722, 0.408, 20.387], [-4.134, 3.094, 20.387], [-1.546, 0.409, 20.387], [-1.542, 3.104, 22.452], [-6.722, -2.276, 22.451], [-4.132, 0.399, 22.452], [-6.716, 0.415, 23.252], [-4.132, 3.086, 23.251], [-1.548, 0.416, 23.252]]}, "structure_relaxed_in_r2scan": {"lattice_angstrom": [[0.0, 5.38, 0.0], [-7.765, -2.69, 0.0], [3.629, 1.959, 39.885]], "species": ["V", "V", "V", "V", "V", "V", "Si", "Si", "Si", "Zr", "Zr", "Zr", "N", "N", "N", "N", "N", "Al", "Al", "Al", "Al", "Al", "N", "N", "N", "N", "N", "Al", "Al", "Al", "Al", "Al", "N", "N", "N", "N", "N", "Al", "Al", "Al", "Al", "Al", "N", "N", "N", "N", "N", "Al", "Al", "Al", "Al", "Al", "N", "N", "N", "N", "N", "Al", "Al", "Al", "Al", "Al", "N", "N", "N", "N", "N", "Al", "Al", "Al", "Al", "Al", "N", "N", "N", "N", "N", "Al", "Al", "Al", "Al", "Al", "N", "N", "N", "N", "N", "Al", "Al", "Al", "Al", "Al", "N", "N", "N", "N", "N", "Al", "Al", "Al", "Al", "Al", "Si", "Si", "Si", "Zr", "Zr", "Zr", "Zr", "Zr", "Zr", "Si", "Si", "Si", "V", "V", "V", "V", "V", "V", "Si", "Si", "Si", "Zr", "Zr", "Zr", "Zr", "Zr", "Zr", "Si", "Si", "Si"], "cartesian_positions_angstrom": [[-3.871, -0.214, -14.897], [-3.892, 2.476, -14.894], [-1.296, 2.481, -14.89], [-6.466, -0.216, -14.887], [-6.464, 2.455, -14.894], [-1.298, -0.229, -14.894], [-7.765, -1.588, -13.226], [-2.597, 3.82, -13.186], [-5.162, 1.126, -13.186], [-5.229, -1.608, -12.219], [-2.537, 1.084, -12.219], [-7.761, 1.019, -12.133], [-1.536, 2.634, -10.343], [-6.23, -0.055, -10.345], [-7.765, 2.538, -10.282], [-3.112, 0.111, -10.219], [-4.654, 2.8, -10.219], [-7.765, -1.008, -9.746], [-1.6, 4.452, -9.693], [-6.165, 1.762, -9.692], [-4.643, -0.801, -9.588], [-3.122, 1.889, -9.587], [0.0, 1.768, -7.803], [-1.569, 4.467, -7.775], [-6.197, 1.777, -7.775], [-4.66, -0.874, -7.718], [-3.106, 1.816, -7.717], [-0.001, 5.362, -7.207], [-1.533, 2.684, -7.172], [-6.232, -0.006, -7.172], [-3.096, 0.009, -7.158], [-4.67, 2.699, -7.158], [-6.22, -0.002, -5.271], [-3.102, 0.001, -5.262], [-4.664, 2.691, -5.262], [-0.0, -0.004, -5.29], [-1.545, 2.688, -5.271], [-0.0, 1.785, -4.681], [-4.661, -0.893, -4.682], [-6.217, 1.792, -4.683], [-1.548, 4.482, -4.683], [-3.104, 1.796, -4.682], [0.0, 1.793, -2.781], [-4.659, -0.897, -2.781], [-6.212, 1.793, -2.781], [-1.553, 4.483, -2.781], [-3.106, 1.793, -2.781], [-6.212, 0.0, -2.193], [-3.106, 0.0, -2.193], [-4.659, 2.69, -2.193], [0.0, 0.0, -2.193], [-1.553, 2.69, -2.193], [-6.212, 0.0, -0.294], [-3.106, 0.0, -0.294], [-4.659, 2.69, -0.294], [0.0, 0.0, -0.294], [-1.553, 2.69, -0.294], [0.0, 1.793, 0.294], [-4.659, -0.897, 0.294], [-6.212, 1.793, 0.294], [-1.553, 4.483, 0.294], [-3.106, 1.793, 0.294], [0.0, 1.793, 2.193], [-4.659, -0.897, 2.193], [-6.212, 1.793, 2.193], [-1.553, 4.483, 2.193], [-3.106, 1.793, 2.193], [-6.212, 0.0, 2.781], [-3.106, 0.0, 2.781], [-4.659, 2.69, 2.781], [0.0, 0.0, 2.781], [-1.553, 2.69, 2.781], [-6.208, 0.007, 4.683], [-3.111, 0.0, 4.684], [-4.662, 2.697, 4.683], [0.005, 0.0, 4.684], [-1.553, 2.688, 4.678], [0.006, 1.797, 5.263], [-4.665, -0.894, 5.284], [-6.206, 1.796, 5.284], [-1.553, 4.484, 5.259], [-3.112, 1.797, 5.263], [-7.753, -0.89, 7.157], [-1.553, 4.482, 7.151], [-3.118, 1.8, 7.157], [-6.199, 1.802, 7.197], [-4.672, -0.888, 7.197], [-1.553, 2.679, 7.725], [-3.101, 0.008, 7.743], [-7.77, -2.682, 7.744], [-6.226, 0.013, 7.799], [-4.645, 2.703, 7.798], [-1.553, 2.642, 9.602], [-3.081, -0.002, 9.629], [-0.024, -0.002, 9.63], [-6.243, 0.039, 9.741], [-4.627, 2.73, 9.74], [-1.552, 4.428, 10.201], [-6.218, 1.865, 10.31], [-4.653, -0.825, 10.31], [-3.078, 1.766, 10.316], [-0.028, 1.767, 10.32], [-1.542, 3.175, 12.499], [-6.729, -2.342, 12.548], [-4.135, 0.347, 12.546], [-6.72, 0.36, 13.18], [-4.139, 3.049, 13.178], [-1.547, 0.432, 13.232], [-1.545, 3.082, 15.266], [-4.13, 0.389, 15.278], [-6.726, -2.296, 15.281], [-6.722, 0.397, 16.045], [-4.134, 3.082, 16.045], [-1.546, 0.392, 16.059], [-0.25, 4.427, 17.813], [-5.429, -0.945, 17.811], [-2.843, 1.738, 17.813], [-0.249, 1.745, 17.805], [-5.429, 1.744, 17.809], [-2.842, -0.958, 17.806], [-1.546, 3.085, 19.567], [-6.723, -2.291, 19.567], [-4.134, 0.393, 19.568], [-6.723, 0.4, 20.38], [-4.134, 3.084, 20.381], [-1.546, 0.398, 20.38], [-1.544, 3.087, 22.437], [-6.722, -2.292, 22.437], [-4.134, 0.386, 22.437], [-6.72, 0.4, 23.242], [-4.134, 3.078, 23.241], [-1.547, 0.397, 23.242]]}}], "notes_on_the_results": {"notes": ["the search could add or remove atoms at the chemical potentials given, as if from a reservoir, and the interface energy includes what that gained; had the two crystals been their only source, with pure elements left over, the same cells would give 2.38 J/m², or less if those elements reacted in turn"]}, "run_times": ["structure search with the learned potential PET-MAD (132 atoms): 694 s on 16 vCPUs (AMD EPYC).", "r²SCAN relaxation in our DFT code (132 atoms): 112 s on 16 vCPUs (AMD EPYC).", "r²SCAN single point in our DFT code (132 atoms): 358 s on 16 vCPUs (AMD EPYC)."]}